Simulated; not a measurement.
{"material": "amorphous Al₉₃Ba₇ oxide", "family": "amorphous high-κ oxides", "design": {"base": "Al", "second": "Ba", "second_percent": 7, "third": null, "third_percent": 0, "fourth": null, "fourth_percent": 0, "nitrogen": 0}, "nominal_atomic_percent": {"Al": 37.73, "Ba": 2.84, "O": 59.43}, "method": "The learned potential PET-MAD-S 1.6 cooled 6 melts of about 101 atoms (starting temperature 3100 to 3500 K) at 68 to 77 K/ps, with its pressure corrected to DFT's, to 45% of their starting temperature, and then to 300 K in a few ps. r²SCAN+rVV10 then relaxed each glass's atoms and volume at 0 K. Springs kept the hot anions from pairing. So fast a quench leaves more disorder than a real glass has, and the composition may really crystallise or unmix. VASP then calculated the cells in r²SCAN+rVV10 at one k-point, without spin. A cell counts as relaxed if no force is over 0.15 eV/Å. A learned potential proposes how the ions follow a strain or a field, and directions in which it slides are pinned. That can leave one cell's modulus a fifth too high. The moduli are Voigt's averages, an upper bound. Neighbours are counted within 1.32 times the cation's usual distance to its three nearest anions, and their means are over the cations. The mean bond length averages each kind of bond's median. The formation energy is from the elements' crystals and molecules, whose runs had their own cutoff and k-meshes, with no correction. The electrons' responses are plain r²SCAN's. The spectrum is of independent electrons on a finer mesh, with the empty bands raised by HSE06's shift. Tauc's line is fitted where α is 30,000 to 200,000 per cm, and no gap is given where it ends well below the cells' lowest transitions. The index is at 633 nm, from ε∞ in a finite field, with that spectrum's dispersion.", "check_against_measurements": {"summary": "Against measurements on dense films and bulk glasses of oxides and oxynitrides, this method's mean error, and its root-mean-square error in a change, were: density 1% low and 5% (45 cases); Young's modulus 18% low and 21% (29 cases); index 1% high and 3% (34 cases); dielectric constant κ 3% low and 37% (76 cases); Tauc gap 13% low and 23% (31 cases, and 1 with no value). Over amorphous materials of all sorts, they were 1% high and 2% for 50 bond lengths, and 1% high and 13% for 53 coordination numbers. No formation energy or thermal conductivity was compared.", "properties": {"density": {"bar": "met", "least_change_taken_as_resolved": "12%"}, "Young's modulus": {"bar": "missed, with an error in a change of 21% (23% among films), against a bar of 11% and 64% for predicting no change", "least_change_taken_as_resolved": "26%"}, "refractive index": {"bar": "missed, with an error in a change of 4.1% among films, against a bar of 3.5% and 19% for predicting no change", "least_change_taken_as_resolved": "7%"}, "dielectric constant κ": {"bar": "missed, with an error in a change of 37% (45% among films), against a bar of 15% and 90% for predicting no change", "least_change_taken_as_resolved": "57%"}, "Tauc gap": {"bar": "missed, with an error in a change of 23%, against a bar of 9% and 39% for predicting no change", "least_change_taken_as_resolved": "26%"}, "mean bond length": {"bar": "missed, with an error in a change of 2.7% among films, against a bar of 2% and 22% for predicting no change", "least_change_taken_as_resolved": "4%"}, "mean coordination number": {"bar": "missed, with an error in a change of 13% (15% among films), against a bar of 10% and 69% for predicting no change", "least_change_taken_as_resolved": "17%"}}}, "density_g_per_cm3": {"mean": 3.358, "standard_error": 0.035, "cells": 6}, "youngs_modulus_gpa": {"mean": 142.262, "standard_error": 4.055, "cells": 6}, "refractive_index": {"mean": 1.681, "standard_error": 0.004, "cells": 4}, "static_dielectric_constant": {"mean": 8.353, "standard_error": 0.305, "cells": 4}, "tauc_gap_ev": {"mean": 5.54, "standard_error": 0.046, "cells": 4}, "mean_coordination": {"mean": 4.763, "standard_error": 0.044, "cells": 6}, "mean_bond_length_angstrom": {"mean": 1.933, "standard_error": 0.01, "cells": 6}, "formation_energy_ev_per_atom": {"mean": -3.23, "standard_error": 0.004, "cells": 6}, "reuss_lower_bound_on_youngs_modulus_gpa": 130.755, "neighbours": {"Al": {"O": {"number": 4.491, "median_distance_angstrom": 1.801}}, "Ba": {"O": {"number": 8.412, "median_distance_angstrom": 2.879}}, "O": {"Al": {"number": 2.852, "median_distance_angstrom": 1.801}, "Ba": {"number": 0.398, "median_distance_angstrom": 2.879}}}, "spectrum": {"note": "Near and below the gap it includes the defect states that so fast a quench leaves.", "photon_energy_ev": [4.5, 5.0, 5.5, 6.0, 6.5, 7.0, 7.5, 8.0, 8.5], "epsilon_2": [0.0, 0.001, 0.014, 0.074, 0.198, 0.361, 0.61, 0.845, 1.18]}, "notes_on_the_results": {"remarks": ["HSE06's highest filled and lowest empty levels at Γ, which may be a defect's, lie 5.41, 5.15, 5.40, 4.82 eV apart in the cells. It puts the six levels on each side of the gap 1.13 eV further apart, on average, than r²SCAN does.", "Tauc's line is fitted to the cells' mean r²SCAN spectrum of independent electrons, raised by that much, where α is 30,000 to 200,000 cm⁻¹. α first reaches 10,000 cm⁻¹ at 5.95 eV and 100,000 cm⁻¹ at 7.35 eV.", "The cells' own indices are 1.672, 1.684, 1.690, 1.676, and those cells' mean density is 3.403 g/cm³."]}, "run_times": ["melt and quench on the learned potential PET-MAD-S 1.6 (with VASP's single points, to correct its pressure), 6 runs (99 to 101 atoms): 2,718 to 7,644 s each on 4 vCPUs (AMD EPYC, Intel Xeon).", "r²SCAN+rVV10 relaxation in VASP, 6 runs (99 to 101 atoms): 227 to 1,222 s each on 16 vCPUs (AMD EPYC).", "r²SCAN response to a field in VASP, 4 runs (101 atoms): 559 to 1,292 s each on 16 vCPUs (AMD EPYC, Intel Xeon).", "r²SCAN+rVV10 force constants in VASP, 4 runs (101 atoms): 416 to 613 s each on 16 vCPUs (AMD EPYC, Intel Xeon).", "r²SCAN+rVV10 elastic constants in VASP, 6 runs (99 to 101 atoms): 611 to 1,339 s each on 16 vCPUs (AMD EPYC).", "HSE06 levels in VASP, 4 runs (101 atoms): 153 to 743 s each on 16 vCPUs (AMD EPYC).", "r²SCAN optical spectrum in VASP, 4 runs (101 atoms): 350 to 840 s each on 16 vCPUs (AMD EPYC, Intel Xeon)."]}